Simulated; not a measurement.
{"material": "an amorphous solid of 4.7% H, 51.9% N, 43.4% Si by atoms, at 2.8 g/cm³", "nominal_atomic_percent": {"H": 4.7, "N": 51.9, "Si": 43.4}, "how_its_cells_were_made": "Learned potentials (NEPs) cooled 6 melts of about 102 atoms (starting temperature 4000 K) at 8.8 to 35 K/ps, at the stated density. Of several coolings of each, the amorphous one of lowest energy was annealed by the learned potential PET-MAD. The amorphous ones were 4 from NEP89 and 2 from the NEP fitted to PBEsol. VASP, in r²SCAN+rVV10 without spin, then relaxed each glass's atoms at 0 K. Springs hindered gas molecules from forming while it was hot. The density is an input. So fast a quench leaves far more dangling bonds than a real film has, and the composition may really crystallise or unmix.", "cell": "Number 2 of 6. One cell's values scatter about the glass's.", "atoms_in_the_cell": {"H": 5, "N": 53, "Si": 45}, "structure": {"method": "A learned potential's quench, last relaxed in r²SCAN+rVV10 by our DFT code.", "cubic_cell_side_angstrom": 10.605, "positions_angstrom": {"H": [[9.54, 9.2, 8.54], [7.59, 1.72, 1.23], [4.53, 3.86, 4.19], [6.39, 3.56, 0.86], [2.69, 9.9, 9.23]], "N": [[9.84, 2.5, 3.99], [2.97, 10.47, 5.84], [0.02, 5.51, 0.38], [3.68, 9.72, 3.27], [9.08, 7.77, 6.49], [8.78, 2.49, 6.69], [1.4, 7.74, 10.09], [5.13, 9.97, 7.49], [1.68, 3.27, 2.77], [7.29, 8.42, 4.31], [4.95, 2.21, 6.2], [1.28, 9.1, 1.96], [7.77, 10.11, 6.87], [3.77, 7.61, 8.42], [4.94, 1.73, 2.91], [7.43, 7.57, 1.33], [10.31, 1.14, 1.64], [2.68, 5.97, 1.37], [9.33, 4.06, 9.13], [8.77, 5.74, 4.6], [6.33, 7.32, 7.31], [1.23, 2.83, 10.56], [7.69, 1.02, 0.49], [9.49, 9.33, 0.26], [7.7, 5.25, 7.22], [0.58, 5.75, 3.05], [0.53, 2.49, 7.95], [8.52, 6.96, 9.35], [4.62, 5.02, 7.32], [5.2, 5.85, 0.2], [8.35, 0.58, 4.32], [3.87, 3.28, 0.42], [3.12, 2.83, 8.18], [5.1, 7.18, 2.76], [1.76, 8.27, 4.67], [4.28, 7.89, 5.54], [5.21, 0.94, 0.14], [3.75, 8.54, 0.64], [6.18, 9.83, 2.18], [9.85, 8.09, 3.62], [5.68, 0.03, 4.9], [2.69, 0.85, 1.36], [9.67, 1.24, 9.36], [5.99, 5.71, 4.94], [10.56, 0.03, 6.71], [7.09, 3.25, 4.41], [5.78, 3.23, 9.04], [2.42, 5.15, 9.32], [6.91, 9.41, 9.81], [1.57, 2.18, 5.54], [0.61, 0.03, 4.07], [3.05, 5.77, 4.15], [2.0, 6.31, 6.87]], "Si": [[9.1, 5.43, 10.2], [5.33, 4.22, 0.01], [6.27, 1.67, 9.56], [10.15, 6.51, 1.88], [6.1, 5.71, 6.68], [2.13, 5.09, 2.73], [1.8, 3.04, 7.02], [1.31, 0.46, 5.59], [2.67, 3.47, 9.79], [9.87, 0.89, 3.38], [1.92, 6.65, 5.19], [2.93, 8.51, 9.68], [0.64, 8.97, 3.57], [4.63, 6.59, 4.31], [7.31, 4.99, 4.0], [7.93, 5.87, 1.64], [9.92, 1.38, 7.59], [9.39, 0.46, 0.26], [4.59, 0.47, 6.22], [9.37, 9.37, 7.1], [4.26, 6.84, 1.19], [5.38, 2.7, 4.4], [4.88, 8.24, 7.21], [8.43, 2.25, 4.96], [10.47, 5.34, 4.55], [5.12, 0.06, 3.28], [0.78, 5.08, 6.68], [7.3, 10.02, 5.09], [8.76, 7.54, 4.74], [8.09, 8.27, 10.45], [6.55, 8.21, 2.67], [6.66, 10.31, 8.25], [8.0, 6.93, 7.67], [3.24, 9.09, 4.82], [0.79, 3.14, 4.3], [2.86, 9.69, 1.74], [8.99, 4.12, 7.4], [6.39, 10.39, 0.6], [3.26, 6.0, 8.02], [4.69, 3.29, 7.62], [4.16, 1.79, 1.25], [1.59, 6.07, 10.56], [0.3, 8.37, 0.75], [10.5, 2.78, 9.49], [1.33, 2.0, 1.5]]}}, "density": {"method": "It's an input.", "g_per_cm3": 2.8}, "pressure": {"method": "The static pressure at that density, in r²SCAN+rVV10 by our DFT code.", "known_error": "It was within 1.5 GPa of VASP's in 19 films. It depends on the quench, and isn't a prediction of a deposited film's stress.", "gpa": -6.7}, "thermal_conductivity": {"method": "Calculated by the harmonic theory of Allen and Feldman, in r²SCAN+rVV10 without spin, by our plane-wave PAW DFT code. That relaxed the cell's atoms again at its volume, to 0.003 eV/Å, and found its force constants by perturbation theory, at 500 eV and the k-point (¼, ¼, ¼). They were interpolated to 4×4×4 wavevectors, with the long-ranged forces of the Born charges. A mode's diffusivity sums its couplings to the others by the heat flux, and we gave that sum's delta function a Gaussian's standard deviation of 1.8 meV, which is four spacings of the lower half of the modes. The modes have Bose–Einstein statistics, and the structure is frozen at every temperature. Anharmonicity, the long free paths of sound waves, any electrons' heat and a film's interfaces are left out.", "known_error": "It failed its check, and can read far too low. For 17 films of silicon nitride, silicon and carbon at room temperature, it gave a median 0.7 of the measured value, and 0.4 to 1.0 for eight in ten. It told them apart no better than one constant does. Hydrogenated silicon came out at a third of the measured value, and a bulk diamond-like carbon at under a tenth. Three carbon films read 0.8 to 1.5 at room temperature, and 0.4 to 0.9 at 100 K.", "cautions": ["Some of these results are doubtful; see the notes after them."], "at_300_k_w_per_m_k": 1.27, "along_x_y_and_z_at_300_k_w_per_m_k": [1.23, 1.29, 1.3], "by_temperature_w_per_m_k": {"100 K": 0.472, "150 K": 0.764, "200 K": 0.987, "250 K": 1.15, "300 K": 1.27, "400 K": 1.43, "500 K": 1.53, "600 K": 1.59}, "notes_on_the_results": {"cautions": ["In this cell, halving or doubling the Gaussian changes the value at 100 K by 18%."]}}, "dielectric_response": {"method": "Perturbation theory in r²SCAN+rVV10 by our DFT code, on a shifted 2×2×2 mesh, with the ions' part from the harmonic modes at Γ. One soft mode can dominate that part in a cell.", "known_error": "These weren't checked against measurements, and defect levels in a quenched cell's gap can inflate them. In 16 cells the electronic constant was a median 7% above that of a method in VASP, and the static one 11%.", "electronic_dielectric_constant": 4.62, "static_dielectric_constant": 9.2, "mean_born_charges_e": {"H": -0.3, "N": -2.56, "Si": 3.05}}, "run_times": ["r²SCAN+rVV10 relaxation, perturbation theory with a field and Allen–Feldman sums in our DFT code (103 atoms): 646 s on 16 vCPUs (AMD EPYC)."]}